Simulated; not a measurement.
{"formula": "FeCu2Zn8", "space_group": "C2/m", "property": "magnetic ground state among collinear orders", "method": {"name": "r²SCAN", "program": "dft", "known_error": "On metals of V to Ni other than oxides and halides in our tests, it told rightly whether a magnet has a net moment or is an antiferromagnet in 82 of 96, made strong magnets' net moments 14% too large on average, and gave moments to 13 of 22 that have no magnetic order. Its competing phases and elements may have used any of our builds. Put on one zero, their energies agreed within 0.13 meV per atom in nine of ten, but about one magnetic run in fifty ended in another state."}, "notes": ["The moments are spins alone, and a site's is that within a sphere whose radius is about 0.4 of its atom's shortest bond.", "r²SCAN puts the magnetic metals Cr, Fe and Co too low in energy beside many of their compounds, so one that has been made can seem unstable, most of all where that element is among its competing phases.", "Plain r²SCAN's moments in the antiferromagnetic metals that we tested were about right where the measured ones are large, but 1 to 2 μB too high where those are about 2 μB or less. Plain r²SCAN also gives moments, small or large, to many metals that have no magnetic order."], "caution": "Some of these results are doubtful; see the notes after them.", "values": {"magnetic_order": "antiferromagnetic", "kind_of_order_is_decided_in_this_method": true, "net_moment_μB_per_formula_unit": 0.0, "site_moments_μB": {"Fe": [2.5, -2.5]}, "list_of_orders": [{"order": "the ground state's order (spins opposed in none of the Fe–Fe pairs at 3.75 Å, all at 5.92 Å and all at 6.98 Å)", "energy_meV_per_magnetic_atom": -21}, {"order": "parallel spins", "energy_meV_per_magnetic_atom": 0}, {"order": "spins opposed in none of the Fe–Fe pairs at 3.75 Å, none at 5.92 Å and all at 6.98 Å", "energy_meV_per_magnetic_atom": 0.6}, {"order": "spins opposed in all of the Fe–Fe pairs at 3.75 Å, none at 5.92 Å and half at 6.98 Å", "energy_meV_per_magnetic_atom": 12.9}]}, "structure": {"cell": {"a": 13.447, "b": 3.755, "c": 5.917, "beta": 105.62}, "sites": [["Fe", "2a", 0, 0, 0], ["Cu", "4i", 0.2688, 0, 0.3596], ["Zn", "4i", 0.0945, 0, 0.4605], ["Zn", "4i", 0.1819, 0, 0.9099], ["Zn", "4i", 0.3631, 0, 0.8111], ["Zn", "4i", 0.4531, 0, 0.2646]], "relaxed_in": "r²SCAN", "starting_structure": "a calculated one from the Alexandria database"}, "ground_state": {"method": "r²SCAN", "program": "dft", "energy_above_hull_meV_per_atom": 38}, "notes_on_the_results": {"notes": ["By their coarse meshes of k-points, the list's energies can be several meV off.", "Spins are parallel out to 3.75 Å, and opposed in all of the Fe–Fe pairs at 5.92 Å and in all at 6.98 Å.", "This is the lowest state found from seven collinear starts. The list's distances and energies, per Fe, are from rougher runs with fewer k-points, on the structure relaxed from parallel spins. With the two compared states relaxed and with the full k-points, this state lies 23 meV per Fe below parallel spins. The list leaves out further states, from +14.5 up."]}}